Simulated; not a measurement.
{"material": "amorphous SiO₂/largely crystalline HfO₂ with an oxide layer of 75% Dy and 25% Ti", "family": "dipole layers between amorphous silica and largely crystalline hafnia", "design": {"dopant": "Dy", "codopant": "Ti", "share": 25}, "added_cations_1e14_per_cm2": {"Dy": 5.44, "Ti": 1.81}, "method": "Learned potentials made this structure. NEP89 quenched the two films, and PET-MAD relaxed them, and then, with every mass set to 25 u, melted the middle of the stack at 5000 K, held it at 3200 K for 4.5 ps, cooled it to 1400 K in 9 ps and then to 100 K, and relaxed it. r²SCAN in our DFT code at 500 eV (PAW, Γ point, dipole correction) then relaxed it for up to 12 steps, towards 0.12 eV/Å. Atoms tagged 0 stayed where the potentials put them, and those tagged 2 moved as one body. The undoped stacks' and crystalline oxides' values were calculated beforehand in our DFT code, with the same PAW files. A threshold shift is the vacuum step of a blank, which is the same stack with a layer of HfO₂, less this stack's. The learned potential is poor for open 4f shells, so it melted Y in place of Dy, and only the DFT relaxation tells the two apart. There Dy is trivalent, with its 4f electrons held in the core, so their levels are left out of the gap.", "check_against_measurements": "This method missed its check: for six elements, differences between mean shifts were 0.32 V off, where 0.25 was allowed and predicting no change gives 0.44. That supports a large change's direction, and not its size. The other quantities are unchecked. Measured with Dy alone, in other stacks: about −0.25 V from a 1 nm cap, of which an unknown share reached the interface (Van Elshocht et al., Journal of Vacuum Science and Technology B 27, 209, 2009). Measured with Ti alone, in other stacks: about +0.25 V for 1 nm of its oxide (Maeng et al., Applied Physics Letters 96, 082905, 2010).", "limits": "There is no silicon channel, gate metal or fixed charge, and the layer was put at the interface by hand. The potentials have no explicit long-range electrostatics. PET-MAD's energies favour large dipoles more than r²SCAN's do, so it probably exaggerates differences between layers. The slab's free faces can set its gap. The melt's height is fixed by an assumed volume for each oxide, which the added thickness mostly repeats.", "note": "This is one small glass. Its step scatters from glass to glass by 0.6 to 1.2 V, depending on the layer, so only the mean of many is a prediction. A state's shares are as our DFT code divides it among the atoms, and another division would give other shares.", "caution": "Some of these results are doubtful; see the notes after them.", "zero_of_the_shifts": "The blank only adds HfO₂ to HfO₂, which should shift nothing, yet its vacuum step lies 0.26 ± 0.05 V from that of the stack with no layer, for an unknown cause. So the zero of these shifts is unsure by about that much, and those from the blank were mostly more negative than the measured ones. This layer's mean shift is negative from the blank and positive from the stack with no layer, so the calculation doesn't show which way it moves a threshold.", "threshold_shift_of_all_cells_V": {"mean": -0.188, "standard_error": 0.069, "cells": 127, "mean_from_the_stack_with_no_layer": 0.077}, "r2SCAN": {"vacuum_step_hafnia_less_silica_eV": -2.811, "slab_gap_eV": 2.937, "highest_filled_state_shares": {"O": 0.95, "Si": 0.03, "Hf": 0.0, "Dy": 0.02, "Ti": 0.0}, "lowest_empty_state_shares": {"O": 0.28, "Si": 0.0, "Hf": 0.13, "Dy": 0.0, "Ti": 0.58}, "threshold_shift_V": 1.24, "largest_force_left_eV_per_angstrom": 0.095, "dopants": {"Dy": {"effective_coordination_number": 5.15, "oxygen_bond_angstrom": 2.262, "share_of_its_oxygens_on_Si": 0.33, "share_of_its_oxygens_on_Hf": 0.59}, "Ti": {"effective_coordination_number": 4.13, "oxygen_bond_angstrom": 1.862, "share_of_its_oxygens_on_Si": 0.3, "share_of_its_oxygens_on_Hf": 0.5}}, "Si_O_Si_bridges": 43, "oxygens_on_one_Si": 10, "O_O_bonds": 0}, "structure_from_the_learned_potentials": {"cell_angstrom": [10.5, 10.5, 29.0], "elements": "O Si Si O O Si Si O O Si O O O O O O Si Si O O O O O Si O O O O O Si O O Si Si Si O O O O O Si O Si O O Si O Si O O O O O O Si Si Si O Si O Si O O O O O Si Si Si O O O O O O O Hf O O Hf Hf O Hf O Hf O O Hf O O O Hf O O Hf O Hf O O Hf O O O O Hf O O O Hf Hf O O O Hf O Hf O Hf O O O Hf O Hf O Hf O O O Hf O O Hf O O Hf O Hf O O O Hf O O O O O Dy Ti O O O Dy Dy Ti O Dy Dy O O O O O O Dy", "tags": "011101101001001000001100111100000101100011010011010001100011010011011000122121121211212112122221111211222212211222212111211221121211122122112122111111111111111111111", "positions_angstrom": [[3.617, 1.126, 7.427], [9.66, 7.173, 13.925], [6.584, 0.501, 11.42], [7.46, 0.547, 10.051], [2.63, 7.328, 5.6], [7.057, 6.049, 11.76], [3.711, 1.714, 11.4], [6.095, 4.151, 5.837], [6.992, 4.437, 12.221], [1.507, 3.139, 6.223], [9.418, 0.23, 6.054], [4.582, 8.324, 11.134], [2.141, 4.634, 5.984], [0.182, 6.115, 6.046], [6.199, 2.968, 10.169], [10.441, 2.784, 5.89], [6.279, 2.517, 6.027], [1.749, 6.162, 6.376], [7.219, 9.412, 6.905], [8.988, 1.961, 7.977], [0.358, 7.228, 12.856], [5.872, 8.68, 14.694], [2.459, 2.173, 5.326], [8.832, 9.543, 7.006], [4.484, 3.08, 12.036], [6.473, 6.804, 13.045], [8.468, 6.484, 11.096], [0.626, 6.009, 10.662], [9.32, 8.074, 6.61], [2.61, 7.685, 8.696], [4.846, 8.746, 6.367], [6.202, 2.205, 7.626], [6.778, 5.261, 6.827], [7.206, 9.253, 13.91], [9.443, 6.507, 6.982], [9.929, 1.314, 10.458], [6.849, 1.854, 12.35], [1.699, 2.822, 7.818], [9.465, 6.393, 8.613], [7.808, 2.2, 5.575], [3.008, 8.276, 11.55], [5.965, 6.172, 10.562], [3.26, 8.761, 6.143], [2.182, 8.376, 10.122], [5.09, 1.649, 5.311], [9.194, 1.832, 6.352], [2.925, 1.786, 9.986], [1.278, 6.063, 12.159], [9.324, 9.931, 8.505], [9.407, 4.162, 10.383], [3.969, 6.852, 9.009], [2.619, 8.9, 7.621], [6.53, 4.688, 8.327], [2.719, 9.372, 12.7], [6.126, 3.169, 11.745], [3.077, 2.262, 8.454], [6.088, 8.315, 7.273], [6.265, 6.781, 6.783], [9.596, 5.727, 10.125], [8.913, 5.782, 13.835], [3.602, 1.123, 5.796], [0.041, 7.258, 15.322], [8.343, 5.433, 6.483], [1.749, 6.509, 7.984], [6.931, 9.736, 12.368], [8.64, 8.458, 13.944], [5.746, 3.326, 8.704], [8.953, 0.86, 9.283], [5.17, 7.412, 9.935], [5.972, 8.356, 8.906], [3.092, 10.142, 5.293], [4.138, 3.494, 8.554], [6.309, 6.111, 19.884], [0.273, 7.852, 21.683], [0.322, 9.604, 23.638], [3.512, 6.186, 15.526], [1.688, 9.602, 22.163], [0.948, 5.152, 17.662], [6.857, 4.213, 18.154], [6.937, 2.595, 22.182], [0.117, 7.821, 19.605], [5.526, 0.85, 21.693], [7.913, 2.386, 18.059], [4.505, 1.46, 17.644], [9.528, 4.346, 23.274], [1.27, 7.725, 17.813], [8.381, 9.599, 23.703], [0.217, 4.522, 19.536], [3.802, 7.378, 18.399], [8.048, 4.345, 21.895], [6.613, 8.047, 18.08], [6.937, 6.096, 22.181], [3.124, 9.6, 23.698], [8.382, 6.099, 23.703], [1.688, 2.601, 22.161], [6.747, 0.611, 17.958], [5.303, 7.99, 19.581], [9.129, 7.87, 17.731], [3.52, 9.502, 16.314], [6.94, 9.597, 22.177], [1.376, 6.157, 20.112], [6.666, 9.63, 20.064], [5.567, 2.595, 23.654], [5.521, 4.345, 21.695], [1.687, 6.102, 22.163], [2.803, 7.852, 21.879], [9.493, 2.921, 19.108], [8.051, 7.847, 21.89], [9.527, 7.848, 23.273], [5.467, 4.14, 19.632], [3.857, 4.639, 18.589], [5.522, 7.841, 21.695], [8.381, 2.595, 23.707], [9.529, 0.849, 23.272], [5.568, 6.094, 23.654], [5.369, 6.585, 14.759], [0.271, 4.35, 21.682], [5.351, 0.873, 19.508], [4.164, 9.722, 19.387], [2.801, 3.667, 16.467], [0.324, 2.601, 23.639], [2.939, 2.563, 18.151], [6.764, 2.453, 19.984], [4.27, 4.349, 23.276], [5.566, 9.598, 23.644], [2.86, 5.842, 17.356], [8.073, 2.661, 16.147], [2.805, 0.85, 21.877], [9.378, 9.476, 19.83], [4.27, 7.848, 23.276], [9.312, 6.017, 19.376], [1.463, 9.398, 19.94], [8.057, 9.546, 18.402], [2.801, 4.354, 21.879], [0.323, 6.099, 23.64], [2.662, 9.309, 18.033], [0.276, 0.855, 21.682], [4.271, 0.848, 23.274], [1.889, 0.777, 17.998], [1.512, 2.84, 19.802], [8.054, 0.848, 21.887], [7.559, 6.164, 17.948], [3.124, 2.6, 23.69], [3.124, 6.102, 23.695], [1.469, 4.578, 12.812], [3.854, 1.353, 14.62], [5.377, 4.533, 14.383], [9.332, 1.152, 15.128], [2.473, 0.328, 13.843], [6.602, 6.171, 16.17], [4.922, 0.626, 11.227], [9.236, 0.616, 17.651], [3.4, 3.714, 14.339], [7.78, 4.237, 14.631], [10.283, 6.57, 16.903], [7.439, 0.081, 14.858], [10.398, 2.925, 11.81], [0.211, 0.888, 19.394], [2.76, 6.763, 12.124], [0.908, 0.548, 14.552], [2.437, 1.609, 12.428], [8.972, 5.374, 16.687], [9.284, 2.726, 13.685], [4.197, 2.507, 19.882], [5.231, 0.204, 15.897]]}, "structure_after_r2SCAN": {"cell_angstrom": [10.5, 10.5, 29.0], "elements": "O Si Si O O Si Si O O Si O O O O O O Si Si O O O O O Si O O O O O Si O O Si Si Si O O O O O Si O Si O O Si O Si O O O O O O Si Si Si O Si O Si O O O O O Si Si Si O O O O O O O Hf O O Hf Hf O Hf O Hf O O Hf O O O Hf O O Hf O Hf O O Hf O O O O Hf O O O Hf Hf O O O Hf O Hf O Hf O O O Hf O Hf O Hf O O O Hf O O Hf O O Hf O Hf O O O Hf O O O O O Dy Ti O O O Dy Dy Ti O Dy Dy O O O O O O Dy", "tags": "011101101001001000001100111100000101100011010011010001100011010011011000122121121211212112122221111211222212211222212111211221121211122122112122111111111111111111111", "positions_angstrom": [[3.617, 1.126, 7.427], [9.758, 7.077, 13.603], [6.584, 0.458, 11.338], [7.485, 0.562, 10.006], [2.63, 7.328, 5.6], [7.121, 5.975, 11.624], [3.705, 1.612, 11.374], [6.095, 4.151, 5.837], [7.04, 4.376, 12.102], [1.507, 3.139, 6.223], [9.418, 0.23, 6.054], [4.59, 8.28, 11.137], [2.141, 4.634, 5.984], [0.182, 6.115, 6.046], [6.234, 2.903, 10.133], [10.441, 2.784, 5.89], [6.279, 2.517, 6.027], [1.749, 6.162, 6.376], [7.219, 9.412, 6.905], [8.988, 1.961, 7.977], [0.44, 7.146, 12.517], [5.944, 8.582, 14.533], [2.459, 2.173, 5.326], [8.832, 9.543, 7.006], [4.486, 3.023, 11.929], [6.597, 6.756, 12.914], [8.542, 6.427, 11.014], [0.641, 5.533, 10.607], [9.32, 8.074, 6.61], [2.61, 7.685, 8.696], [4.846, 8.746, 6.367], [6.202, 2.205, 7.626], [6.778, 5.261, 6.827], [7.278, 9.103, 13.71], [9.443, 6.507, 6.982], [9.982, 1.278, 10.411], [6.81, 1.786, 12.335], [1.699, 2.822, 7.818], [9.465, 6.393, 8.613], [7.808, 2.2, 5.575], [3.015, 8.194, 11.538], [5.996, 6.141, 10.48], [3.26, 8.761, 6.143], [2.153, 8.329, 10.136], [5.09, 1.649, 5.311], [9.194, 1.832, 6.352], [2.89, 1.766, 9.982], [1.385, 5.893, 12.028], [9.324, 9.931, 8.505], [9.18, 4.049, 10.174], [3.969, 6.852, 9.009], [2.619, 8.9, 7.621], [6.53, 4.688, 8.327], [2.728, 9.221, 12.744], [6.128, 3.11, 11.696], [3.077, 2.262, 8.454], [6.088, 8.315, 7.273], [6.265, 6.781, 6.783], [9.568, 5.583, 10.023], [9.067, 5.66, 13.564], [3.602, 1.123, 5.796], [0.182, 7.193, 14.973], [8.343, 5.433, 6.483], [1.749, 6.509, 7.984], [6.952, 9.649, 12.21], [8.727, 8.338, 13.67], [5.746, 3.326, 8.704], [8.968, 0.86, 9.254], [5.18, 7.398, 9.917], [5.972, 8.356, 8.906], [3.092, 10.142, 5.293], [4.138, 3.494, 8.554], [6.424, 6.029, 19.496], [0.401, 7.756, 21.289], [0.45, 9.508, 23.244], [3.524, 6.235, 15.291], [1.816, 9.506, 21.769], [0.997, 5.042, 17.305], [6.997, 4.113, 17.802], [7.064, 2.499, 21.787], [0.248, 7.718, 19.213], [5.653, 0.754, 21.299], [8.027, 2.276, 17.703], [4.674, 1.452, 17.313], [9.656, 4.25, 22.879], [1.396, 7.614, 17.43], [8.508, 9.504, 23.309], [0.314, 4.42, 19.159], [3.92, 7.347, 17.99], [8.176, 4.249, 21.5], [6.736, 7.968, 17.693], [7.064, 6.0, 21.787], [3.251, 9.504, 23.303], [8.51, 6.003, 23.309], [1.815, 2.505, 21.766], [6.87, 0.502, 17.592], [5.426, 7.912, 19.175], [9.253, 7.755, 17.368], [3.428, 9.606, 15.773], [7.068, 9.501, 21.783], [1.518, 6.062, 19.715], [6.795, 9.533, 19.682], [5.694, 2.499, 23.26], [5.649, 4.249, 21.301], [1.814, 6.006, 21.769], [2.93, 7.756, 21.485], [9.627, 2.823, 18.723], [8.179, 7.751, 21.496], [9.654, 7.752, 22.879], [5.592, 4.049, 19.25], [3.975, 4.581, 18.284], [5.65, 7.745, 21.3], [8.509, 2.499, 23.312], [9.656, 0.753, 22.878], [5.695, 5.998, 23.26], [5.372, 6.481, 14.513], [0.399, 4.255, 21.287], [5.478, 0.793, 19.142], [4.311, 9.654, 18.896], [2.882, 3.634, 16.2], [0.452, 2.505, 23.244], [3.072, 2.493, 17.83], [6.9, 2.35, 19.607], [4.398, 4.253, 22.881], [5.694, 9.502, 23.25], [2.914, 5.753, 17.059], [8.104, 2.537, 15.801], [2.933, 0.754, 21.483], [9.517, 9.379, 19.438], [4.398, 7.752, 22.881], [9.432, 5.924, 19.043], [1.609, 9.292, 19.52], [8.197, 9.449, 18.01], [2.929, 4.258, 21.485], [0.45, 6.003, 23.245], [2.763, 9.222, 17.61], [0.404, 0.759, 21.287], [4.399, 0.752, 22.88], [2.048, 0.699, 17.674], [1.636, 2.748, 19.458], [8.181, 0.752, 21.492], [7.665, 6.069, 17.595], [3.252, 2.505, 23.296], [3.252, 6.006, 23.3], [1.606, 4.473, 12.789], [4.085, 1.331, 14.461], [5.366, 4.478, 14.126], [9.437, 1.097, 14.77], [2.653, 0.107, 14.015], [6.669, 6.033, 15.868], [4.931, 0.558, 11.136], [9.36, 0.536, 17.3], [3.407, 3.503, 14.028], [7.83, 4.202, 14.394], [10.383, 6.454, 16.518], [7.579, -0.084, 14.667], [10.448, 3.001, 11.549], [0.341, 0.802, 19.004], [2.845, 6.618, 11.982], [1.076, 0.499, 14.619], [2.552, 1.474, 12.496], [9.056, 5.263, 16.331], [9.37, 2.712, 13.414], [4.325, 2.42, 19.562], [5.433, 0.158, 15.616]]}, "notes_on_the_results": {"known_limit": "Where our DFT code holds a lanthanide's 4f shell in the core, it uses pslibrary's PAW files with an added f projector. That projector was set by agreement with VASP, so a repeat in VASP isn't wholly independent. "}, "run_times": ["melt and quench of 2 cells with the learned potential PET-MAD, 64 runs (165 atoms): 1,990 to 5,839 s each on 4 vCPUs (AMD EPYC, Intel Xeon).", "r²SCAN relaxation in our DFT code, 128 runs (165 atoms): 114 to 1,464 s each on 16 vCPUs (AMD EPYC, Intel Xeon).", "HSE06 single point in our DFT code, 4 runs (165 atoms): 517 to 882 s each on 16 vCPUs (AMD EPYC)."]}